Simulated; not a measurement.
{"formula": "NdRhSn", "space_group": "P-62m", "property": "plasma frequency and Fermi velocity", "method": {"name": "r²SCAN", "program": "Our DFT code and BoltzTraP2 26.3.1", "known_error": "In our tests on 28 metals, its plasma frequencies missed the measured ones by 13% in the median and were mostly too high, most of all in the magnets Fe and FeSn, at 1.7 and 2.6 times the measured."}, "notes": ["BoltzTraP2 interpolated the bands from 240 irreducible k-points. The sums over the Fermi surface are at 300 K, without spin–orbit coupling. The plasma frequency is Drude's, unscreened. All electrons are taken to have one mean free path λ, which isn't calculated. Correlations that make electrons heavier are left out.", "The remaining notes are on the crystal's structure and ground state.", "Nd is calculated as trivalent, with its 4f electrons held in the core, so their moment and levels are left out. Its PAW file is pslibrary's, regenerated with an added f projector that was set by agreement with VASP.", "The ground state's values with spin–orbit coupling are our DFT code's without it, plus the changes that VASP finds in r²SCAN, since our DFT code can't add it with our PAW files that hold 4f electrons in the core."], "caution": "The crystal's structure or ground state is in some doubt; see the notes after the results.", "values": {"plasma_frequency_eV": 2.9, "rms_fermi_velocity_1e5_m_per_s": 2.98, "resistivity_times_mean_free_path_1e-16_ohm_m2": 19.8, "lowest_plasma_frequency_eV": 2.67, "highest_plasma_frequency_eV": 3.31, "resistivity_times_mean_free_path_along_best_axis_1e-16_ohm_m2": 15.2, "resistivity_times_mean_free_path_along_worst_axis_1e-16_ohm_m2": 23.5}, "structure": {"cell": {"a": 7.447, "c": 4.165}, "sites": [["Nd", "3f", 0.4136, 0, 0], ["Rh", "1a", 0, 0, 0], ["Rh", "2d", "1/3", "2/3", 0.5], ["Sn", "3g", 0.7513, 0, 0.5]], "relaxed_in": "r²SCAN", "starting_structure": "a calculated one from the Materials Project"}, "ground_state": {"method": "r²SCAN", "program": "our DFT code", "energy_above_hull_meV_per_atom": 0, "magnetic_order_without_4f_moments": "none"}, "notes_on_the_results": {"notes": ["The plasma frequency is 2.67 eV in the ab plane and 3.31 along c, with a root mean square of 2.90. On their own k-mesh, these sums have 0.80 states per eV and atom at the Fermi level.", "The resistivity times λ is 23.5 × 10⁻¹⁶ Ω m² in the ab plane and 15.2 along c, with a harmonic mean of 19.8.", "The remaining notes are on the crystal's structure and ground state.", "Learned potentials relaxed some other structures of this formula and put them higher, and DFT didn't calculate them, so one may still be lower."]}, "run_times": {"this_property": ["Our DFT code, r²SCAN single point with band energies (9 atoms, 270 k-points, bands at 48 k-points): 28 s on 4 vCPUs (AMD EPYC).", "Our DFT code, r²SCAN single point with band energies, 4 runs (9 atoms, 270 k-points): from 12 s (bands at 108 k-points) to 23 s (bands at 320 k-points) on 16 vCPUs (AMD EPYC), summing to 69 s.", "BoltzTraP2, band interpolation and Boltzmann transport, 3 runs (9 atoms, 6 bands): from 3 s (48 irreducible k-points) to 4 s (240 irreducible k-points) on 4 vCPUs (AMD EPYC), summing to 10 s.", "Together these used 21 vCPU-minutes."]}}